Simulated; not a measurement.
{"formula": "C16H19BrN2O2", "space_group": "P2_1", "property": "effective masses", "method": {"name": "r²SCAN+rVV10 without spin–orbit coupling or phonons, as the bare bands' conductivity masses, averaged over each edge's carriers at 300 K", "program": "The DFT code and BoltzTraP2 26.3.1"}, "notes": ["A carrier's mass is the harmonic mean over directions.", "The distance to the next band is the least at one k-point, among the states within 0.1 eV of the edge.", "A density-of-states mass gives the effective density of states at 300 K, and can lie under the conductivity mass where a band isn't parabolic.", "Values are capped at 50 mₑ. A heavier mass is only rough, and the interpolation's noise can make it far too light.", "Coordinates of k are in the reciprocal axes of the conventional cell.", "The remaining notes are on the crystal's structure and ground state.", "In a crystal of molecules, the gap in r²SCAN+rVV10 was typically 35 to 45% narrower than by G₀W₀ in our tests."], "caution": "Some of these results are doubtful; see the notes after them.", "values": {"electron_mass_mₑ": 4.9, "electron_masses_by_direction_mₑ": {"along a": 1.7, "along b": 39, "normal to the ab plane": "over 50"}, "electron_density_of_states_mass_mₑ": 8.8, "effective_density_of_conduction_states_at_300_K_per_cm3": 6.5e+20, "conduction_bottom_at": "zone-boundary point k = (0.5, 0, 0)", "distance_to_the_next_conduction_band_eV": 0.0, "hole_mass_mₑ": 12, "hole_masses_by_direction_mₑ": {"along a": 7.8, "along b": 8.4, "normal to the ab plane": "over 50"}, "hole_density_of_states_mass_mₑ": 7.0, "effective_density_of_valence_states_at_300_K_per_cm3": 4.6e+20, "valence_top_at": "zone-boundary point k = (0, 0, 0.5)", "distance_to_the_next_valence_band_eV": 0.0}, "structure": {"cell": {"a": 5.931, "b": 8.648, "c": 14.135, "beta": 99.05}, "sites": [["C", "2a", 0.0143, 0, 0.0405], ["C", "2a", -0.0125, 0.9111, 0.5047], ["C", "2a", 0.0359, 0.5624, 0.2939], ["C", "2a", 0.0133, 0.5894, 0.8805], ["C", "2a", 0.0015, 0.213, 0.7619], ["C", "2a", 0.1597, 0.4983, 0.0383], ["C", "2a", 0.2118, 0.6734, 0.878], ["C", "2a", 0.1962, 0.9474, 0.5784], ["C", "2a", 0.2394, 0.2714, 0.7487], ["C", "2a", 0.3024, 0.8, 0.6248], ["C", "2a", 0.36, 0.5834, 0.0386], ["C", "2a", 0.384, 0.6688, 0.9569], ["C", "2a", 0.3739, 0.0476, 0.5371], ["C", "2a", 0.421, 0.2548, 0.8373], ["C", "2a", 0.4303, 0.1827, 0.605], ["C", "2a", 0.4576, 0.0888, 0.8744], ["H", "2a", -0.0143, 0.1952, 0.8369], ["H", "2a", 0.0436, 0.8411, 0.4485], ["H", "2a", 0.092, 0.5168, 0.527], ["H", "2a", 0.1381, 0.3471, 0.4622], ["H", "2a", 0.1341, 0.7913, 0.2697], ["H", "2a", 0.1689, 0.9334, 0.0398], ["H", "2a", 0.1387, 0.4307, 0.1012], ["H", "2a", 0.1757, 0.7357, 0.6573], ["H", "2a", 0.2319, 0.7415, 0.8157], ["H", "2a", 0.2355, 0.3916, 0.7242], ["H", "2a", 0.3059, 0.0917, 0.4657], ["H", "2a", 0.2975, 0.0427, 0.8926], ["H", "2a", 0.3594, 0.7288, 0.5694], ["H", "2a", 0.3707, 0.33, 0.8927], ["H", "2a", 0.4498, 0.8275, 0.6786], ["H", "2a", 0.4183, 0.8002, 0.1797], ["H", "2a", 0.4724, 0.4825, 0.4692], ["H", "2a", 0.5394, 0.7341, 0.9544], ["H", "2a", 0.4913, 0.5157, 0.1817], ["O", "2a", 0.192, 0.4695, 0.2933], ["O", "2a", 0.4266, 0.7846, 0.3979], ["N", "2a", 0.135, 0.051, 0.6539], ["N", "2a", 0.2893, 0.1731, 0.6703], ["Br", "2a", 0.2237, 0.0991, 0.2268]], "relaxed_in": "r²SCAN+rVV10", "starting_structure": "a measured one from the Crystallography Open Database"}, "ground_state": {"method": "r²SCAN+rVV10", "program": "dft", "energy_above_hull_meV_per_atom": 199, "magnetic_order": "none"}, "notes_on_the_results": {"notes": ["Electrons, whose edge lies at the zone-boundary point k = (0.5, 0, 0): 1.70 mₑ along a, 39.4 along b and over 1700 normal to the ab plane, with a harmonic mean of 4.88. Their density-of-states mass, with all bands and valleys, is 8.76 mₑ. Two bands meet at the edge, to within 5 meV.", "Holes, whose edge lies at the zone-boundary point k = (0, 0, 0.5): 7.79 mₑ along a, 8.45 along b and 880 normal to the ab plane, with a harmonic mean of 12.1. Their density-of-states mass, with all bands and valleys, is 6.98 mₑ. At the edge's own wavevector, the next band lies 0.11 eV lower. Among the states within 0.1 eV of the edge, that vertical distance falls to zero.", "HSE06 puts the conduction bottom at zone-boundary point k = (0.5, 0, −0.5), so the electrons' masses may differ from these.", "The remaining notes are on the crystal's structure and ground state.", "Its volume ends 7% smaller than in the measured structure from which it began. The calculation leaves out thermal and zero-point expansion."], "on_the_method": {"known_error": "We have no test on crystals of molecules or on bands as narrow as its electrons' and holes', whose masses depend strongly on the functional, and whose real carriers often hop as small polarons."}}, "run_times": {"this_property": ["r²SCAN+rVV10 single point with band energies, 6 runs (80 atoms, 16 k-points): from 20 s (bands at 1 k-point) to 4.0 min (bands at 320 k-points) on 16 vCPUs (Intel Xeon), summing to 12 min.", "BoltzTraP2, band interpolation and Boltzmann transport (80 atoms, 6 bands, 269 irreducible k-points): 2 s on 4 vCPUs (Intel Xeon).", "Together these used 3.3 vCPU-hours."]}}